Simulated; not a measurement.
{"formula": "La2Mg4IrAu", "space_group": "Amm2", "property": "plasma frequency and Fermi velocity", "method": {"name": "r²SCAN", "program": "The DFT code and BoltzTraP2 26.3.1", "known_error": "In our tests on 28 metals, its plasma frequencies missed the measured ones by 13% in the median and were mostly too high, most of all in the magnets Fe and FeSn, at 1.7 and 2.6 times the measured."}, "notes": ["BoltzTraP2 interpolated the bands from 460 irreducible k-points. The sums over the Fermi surface are at 300 K, without spin–orbit coupling. The plasma frequency is Drude's, unscreened. All electrons are taken to have one mean free path λ, which isn't calculated. Correlations that make electrons heavier are left out."], "values": {"plasma_frequency_eV": 2.83, "rms_fermi_velocity_1e5_m_per_s": 3.74, "resistivity_times_mean_free_path_1e-16_ohm_m2": 25.3, "lowest_plasma_frequency_eV": 1.75, "highest_plasma_frequency_eV": 3.93, "resistivity_times_mean_free_path_along_best_axis_1e-16_ohm_m2": 14.0, "resistivity_times_mean_free_path_along_worst_axis_1e-16_ohm_m2": 54.4}, "structure": {"cell": {"a": 8.351, "b": 4.359, "c": 10.451}, "sites": [["La", "2a", 0, 0, 0], ["La", "2b", 0.5, 0, 0.1192], ["Mg", "4c", 0.188, 0, 0.7158], ["Mg", "4c", 0.2963, 0, 0.4039], ["Ir", "2a", 0, 0, 0.2801], ["Au", "2b", 0.5, 0, 0.8314]], "relaxed_in": "r²SCAN", "starting_structure": "a calculated one from the Open Quantum Materials Database"}, "ground_state": {"method": "r²SCAN", "program": "dft", "energy_above_hull_meV_per_atom": 1, "magnetic_order": "none"}, "notes_on_the_results": {"notes": ["The plasma frequency is 3.93 eV along b, 2.37 along a and 1.75 along c, with a root mean square of 2.83. On their own k-mesh, these sums have 0.52 states per eV and atom at the Fermi level.", "The resistivity times λ is 14.0 × 10⁻¹⁶ Ω m² along b, 34.8 along a and 54.4 along c, with a harmonic mean of 25.3."]}, "run_times": {"this_property": ["r²SCAN single point with band energies (8 atoms, 240 k-points, bands at 88 k-points): 32 s on 4 vCPUs (AMD EPYC).", "r²SCAN single point with band energies, 4 runs (8 atoms, 240 k-points): from 21 s (bands at 460 k-points) to 33 s (bands at 320 k-points) on 16 vCPUs (AMD EPYC), summing to 1.7 min.", "BoltzTraP2, band interpolation and Boltzmann transport, 3 runs (8 atoms, 5 bands): from 4 s (88 irreducible k-points) to 5 s (200 irreducible k-points) on 4 vCPUs (AMD EPYC), summing to 13 s.", "Together these used 30 vCPU-minutes."]}}